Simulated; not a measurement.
{"formula": "NiPt6Sn", "space_group": "P4/mmm", "property": "relaxed structure and formation energy", "method": {"name": "r²SCAN", "program": "our DFT code", "known_error": "On magnetic metals in our tests, it missed measured formation enthalpies by 0.08 eV per atom and volumes by 2% on average. Its competing phases and elements may have used any of our builds. Put on one zero, their energies agreed within 0.13 meV per atom in nine of ten, but about one magnetic run in fifty ended in another state."}, "notes": ["A learned potential took the relaxation's first steps, and DFT finished it. No distortion of lower symmetry was looked for, except any that an order of spins or orbitals brings, so the crystal may be unstable against one.", "The values with spin–orbit coupling rest on a further run, with no atom moved and the spins started along c. All the others leave it out. In our tests on six compounds, our DFT code and VASP differed by 0.01 eV per atom on average in the coupling's effect on the formation energy.", "The hull is built from a list of measured and predicted phases of these elements, in the same method. Most of those were relaxed by a learned potential and then loosely by DFT, which in a few left the potential's cell as it was.", "In our tests the cohesive energies of 22 transition metals missed by 0.4 eV per atom on average, and a compound carries its elements' errors in proportion.", "The states at the Fermi level are averaged over about 0.1 eV.", "A label such as Pt1 counts that element's sites, in the structure's order.", "The formation energy is relative to ferromagnetic fcc Ni, fcc Pt and grey Sn.", "Our list of phases has no other structure of this formula, so none was compared.", "r²SCAN puts grey tin, the reference for Sn, about 0.1 eV per atom too far below white tin, the metal (against the real difference in Mehl et al., arXiv:2010.07168). So a metal's formation energy can be about 0.1 eV too high for each Sn atom, as our fit to measured intermetallics also finds, with a wide scatter. That changes its energy above the hull only where elemental Sn is a competing phase.", "r²SCAN can give a metal moments that are too large, or that the real one lacks, and can choose the wrong order."], "caution": "Some of these results are doubtful; see the notes after them.", "structure": {"cell": {"a": 3.957, "c": 7.872}, "sites": [["Ni", "1a", 0, 0, 0], ["Pt", "1c", 0.5, 0.5, 0], ["Pt", "1d", 0.5, 0.5, 0.5], ["Pt", "4i", 0, 0.5, 0.2382], ["Sn", "1b", 0, 0, 0.5]], "relaxed_in": "r²SCAN", "before_relaxation": {"source": "a calculated one from the Alexandria database", "space_group": "P4/mmm", "cell": {"a": 3.975, "c": 7.966}, "sites": [["Ni", "1a", 0, 0, 0], ["Pt", "1c", 0.5, 0.5, 0], ["Pt", "1d", 0.5, 0.5, 0.5], ["Pt", "4i", 0, 0.5, 0.2386], ["Sn", "1b", 0, 0, 0.5]]}}, "values": {"formation_energy_eV_per_atom": -0.202, "energy_above_hull_meV_per_atom": 44, "cohesive_energy_eV_per_atom": 5.45, "band_gap_eV": 0.0, "states_at_fermi_level_per_eV_per_atom": 0.86, "unenhanced_sommerfeld_coefficient_mJ_per_K2_per_mol_of_atoms": 2.04, "density_g_per_cm3": 18.16, "volume_Å3_per_atom": 15.41, "magnetic_order": "antiferromagnetic", "kind_of_order_is_decided_in_this_method": true, "net_moment_μB_per_formula_unit": 0.0, "formation_energy_with_spin_orbit_eV_per_atom": -0.176, "band_gap_with_spin_orbit_eV": 0.0, "states_at_fermi_level_with_spin_orbit_per_eV_per_atom": 0.83, "dimensions_of_bonding": 3, "is_polar": false, "nearest_neighbours_Å": {"Ni–Pt": 2.73, "Pt–Pt": 2.73, "Pt–Sn": 2.8}, "neighbours": {"Ni": "12 Pt (8 at 2.73 and 4 at 2.80 Å) [cuboctahedron]", "Pt1": "8 Pt at 2.73 Å and 4 Ni at 2.80 Å [cuboctahedron]", "Pt2": "4 Sn at 2.80 Å and 8 Pt at 2.86 Å [cuboctahedron]", "Pt3": "2 Ni at 2.73 Å, 8 Pt (2 at 2.73, 4 at 2.80 and 2 at 2.86 Å) and 2 Sn at 2.86 Å [cuboctahedron]", "Sn": "12 Pt (4 at 2.80 and 8 at 2.86 Å) [cuboctahedron]"}, "shortest_distances_of_other_pairs_Å": {"Ni–Sn": 3.94, "Ni–Ni": 3.96, "Sn–Sn": 3.96}, "lowest_mixture_of_other_formulas": [{"formula": "Pt3Sn", "space_group": "Pm-3m", "share_of_atoms": 0.5, "formation_energy_eV_per_atom": -0.393, "structure_is_from": "the Materials Project"}, {"formula": "Ni2Pt7", "space_group": "P-31m", "share_of_atoms": 0.375, "formation_energy_eV_per_atom": -0.093, "structure_is_from": "Alexandria"}, {"formula": "NiPt2", "space_group": "I4/mmm", "share_of_atoms": 0.125, "formation_energy_eV_per_atom": -0.125, "structure_is_from": "Alexandria"}], "energy_above_that_mixture_meV_per_atom": 44}, "notes_on_the_results": {"notes": ["In its magnetic order, a distortion strains the crystal by up to 0.9% and shifts atoms by up to 0.04 Å, which is averaged out in the structure that is given."]}, "run_times": {"relaxation_and_ground_state": ["The learned potential PET-OMat, first guess at the structure, which DFT may not use (8 atoms): 12 s on 4 vCPUs (AMD EPYC).", "Our DFT code, r²SCAN single point, 8 runs (spin-polarised): from 15 s (8 atoms, 64 k-points) to 77 s (8 atoms, 810 k-points) on 4 vCPUs (AMD EPYC), summing to 6.1 min.", "Our DFT code, r²SCAN single point, 2 runs (16 atoms, spin-polarised, light settings): 13 s (200 k-points) and 31 s (192 k-points) on 16 vCPUs (AMD EPYC).", "Our DFT code, r²SCAN relaxation, 2 runs (8 atoms, spin-polarised): 47 s (294 k-points, 4 steps) and 86 s (810 k-points, 5 steps) on 16 vCPUs (AMD EPYC).", "Our DFT code, r²SCAN single point (8 atoms, 384 k-points, light settings): 9 s on 4 vCPUs (AMD EPYC).", "Our DFT code, r²SCAN single point, 4 runs (16 atoms, spin-polarised): from 19 s (250 k-points, light settings) to 46 s (400 k-points) on 16 vCPUs (AMD EPYC), summing to 2.2 min.", "Our DFT code, r²SCAN relaxation, 2 runs (16 atoms, spin-polarised, 5 steps): 41 s (168 k-points) and 69 s (400 k-points) on 16 vCPUs (AMD EPYC).", "Our DFT code, r²SCAN single point with band energies (16 atoms, 400 k-points, bands at 160 k-points, spin-polarised): 65 s on 16 vCPUs (AMD EPYC).", "Our DFT code, r²SCAN single point with density of states (16 atoms, 72 k-points, 576-point k-mesh for the density of states, spin-polarised): 32 s on 16 vCPUs (AMD EPYC).", "Our DFT code, r²SCAN+SOC single point with density of states (16 atoms, 72 k-points, 576-point k-mesh for the density of states): 1.8 min on 16 vCPUs (AMD EPYC).", "Together these used 3.2 vCPU-hours."]}}